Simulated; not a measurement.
{"formula": "Pt2AuIn", "space_group": "P4/mmm", "property": "Bader charges", "method": {"name": "r²SCAN, with Bader's analysis of the density", "program": "our DFT code", "known_error": "In our tests on over 100 crystals, our DFT code's and VASP's mean charges of an element differed by 0.01 e in the median, and by about 0.3 e at most, in perchlorates, where our DFT code's match a calculation with all the electrons."}, "notes": ["A Bader charge is not an oxidation state: in a salt it's usually smaller, and in an alloy it also counts how the atoms share the space.", "Our own script averages the atoms' charges, and gives any maximum of the density on a bond between two like atoms of a non-metal or metalloid to those atoms.", "Electrons between the atoms, as in an electride, count as an atom's unless the density has a maximum there.", "The values leave out spin–orbit coupling."], "structure": {"cell": {"a": 4.13, "c": 3.929}, "sites": [["Pt", "2e", 0, 0.5, 0.5], ["Au", "1a", 0, 0, 0], ["In", "1c", 0.5, 0.5, 0]], "relaxed_in": "r²SCAN", "starting_structure": "a calculated one from the Alexandria database"}, "values": {"mean_charges_e": {"Pt": -0.44, "Au": -0.22, "In": 1.1}, "mean_basin_volumes_Å3": {"Pt": 18.1, "Au": 17.4, "In": 13.4}}, "ground_state": {"method": "r²SCAN", "program": "our DFT code", "energy_above_hull_meV_per_atom": 11, "magnetic_order": "none"}, "run_times": {"this_property": ["Our DFT code, r²SCAN single point with Bader charges (4 atoms, 3,168 k-points): 21 s on 4 vCPUs (AMD EPYC)."]}}